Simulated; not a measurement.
{"formula": "Ca2InRuO6", "space_group": "P2_1/c", "property": "infrared spectrum", "method": {"name": "r²SCAN, from the harmonic vibrations at Γ and the Born charges, with those charges from Berry phases, and with the electronic permittivity in HSE06", "program": "dft", "known_error": "In our tests of r²SCAN on 200 measured infrared and Raman lines of 41 crystals, half of the frequencies were within 1.6% and nine in ten within 7%, soft ones worst, but no intensity was compared with a measurement; none of those tests was on a magnet."}, "notes": ["In our tests HSE06's electronic permittivity was 5% below the measured one in MnO, and 7 to 25% below PBEsol+U's in four oxides.", "By symmetry, the optical modes are 12Ag + 12Bg, seen in Raman spectra alone; and 17Au + 16Bu, seen in infrared spectra alone.", "Only a few kinds of bond are examined in naming a mode's motion, so it may also stretch others.", "The magnetic order has less symmetry than the atoms, and the modes are averaged over its domains, so any splitting that it causes is left out.", "The lines are at their harmonic, transverse frequencies. Stability away from Γ wasn't calculated. Intensities are areas, averaged over directions and for a mole of the formula as it's written. A relative one has the largest as 100, and is null where symmetry forbids the line. Brackets give the direction of the field that is absorbed. Only the main shares of the kinetic energy are given.", "The remaining notes are on the crystal's structure and ground state.", "r²SCAN can choose the wrong magnetic order, or give one to a crystal that really has none."], "caution": "Some of these results are doubtful; see the notes after them.", "structure": {"cell": {"a": 5.462, "b": 5.677, "c": 9.534, "beta": 124.8}, "sites": [["Ca", "4e", 0.2644, 0.0587, 0.7486], ["In", "2a", 0, 0, 0], ["Ru", "2d", 0.5, 0, 0.5], ["O", "4e", 0.1575, 0.039, 0.2628], ["O", "4e", 0.2611, 0.6884, 0.0516], ["O", "4e", 0.3756, 0.2138, 0.0585]], "relaxed_in": "r²SCAN", "starting_structure": "a calculated one from the Alexandria database"}, "values": {"infrared_active_lines": 33, "strongest_line_cm-1": 548, "its_intensity_km_per_mol": 1659, "total_intensity_km_per_mol": 11382, "highest_polar_longitudinal_frequency_cm-1": 737, "lines": [{"frequency_cm-1": 99, "symmetry": "Au (∥ b)", "relative_intensity": 0, "raman_active": false, "kinetic_energy": "In 31%, Ru 26%, O 26%"}, {"frequency_cm-1": 114, "symmetry": "Bu (⊥ b)", "relative_intensity": 5, "raman_active": false, "kinetic_energy": "In 50%, Ru 24%, O 23%"}, {"frequency_cm-1": 128, "symmetry": "Au (∥ b)", "relative_intensity": 1, "raman_active": false, "kinetic_energy": "In 52%, Ru 18%, Ca 18%"}, {"frequency_cm-1": 144, "symmetry": "Au (∥ b)", "relative_intensity": 1, "raman_active": false, "kinetic_energy": "In 53%, Ca 23%, Ru 15%"}, {"frequency_cm-1": 147, "symmetry": "Bu (⊥ b)", "relative_intensity": 6, "raman_active": false, "kinetic_energy": "Ca 38%, In 24%, O 21%"}, {"frequency_cm-1": 157, "symmetry": "Ag", "relative_intensity": null, "raman_active": true, "kinetic_energy": "Ca 69%, O 31%"}, {"frequency_cm-1": 159, "symmetry": "Ag", "relative_intensity": null, "raman_active": true, "kinetic_energy": "O 72%, Ca 28%"}, {"frequency_cm-1": 160, "symmetry": "Bg", "relative_intensity": null, "raman_active": true, "kinetic_energy": "O 58%, Ca 42%"}, {"frequency_cm-1": 166, "symmetry": "Au (∥ b)", "relative_intensity": 0, "raman_active": false, "kinetic_energy": "Ca 75%"}, {"frequency_cm-1": 167, "symmetry": "Bu (⊥ b)", "relative_intensity": 12, "raman_active": false, "kinetic_energy": "Ca 57%, O 16%"}, {"frequency_cm-1": 187, "symmetry": "Bg", "relative_intensity": null, "raman_active": true, "kinetic_energy": "Ca 65%, O 35%"}, {"frequency_cm-1": 191, "symmetry": "Ag", "relative_intensity": null, "raman_active": true, "kinetic_energy": "Ca 90%"}, {"frequency_cm-1": 198, "symmetry": "Bu (⊥ b)", "relative_intensity": 2, "raman_active": false, "kinetic_energy": "Ca 56%, In 34%"}, {"frequency_cm-1": 199, "symmetry": "Au (∥ b)", "relative_intensity": 16, "raman_active": false, "kinetic_energy": "In 38%, O 28%, Ru 22%"}, {"frequency_cm-1": 212, "symmetry": "Au (∥ b)", "relative_intensity": 1, "raman_active": false, "kinetic_energy": "Ca 38%, In 24%, O 23%"}, {"frequency_cm-1": 213, "symmetry": "Bu (⊥ b)", "relative_intensity": 40, "raman_active": false, "kinetic_energy": "In 39%, O 35%, Ru 22%"}, {"frequency_cm-1": 216, "symmetry": "Bu (⊥ b)", "relative_intensity": 42, "raman_active": false, "kinetic_energy": "In 39%, O 36%, Ca 19%"}, {"frequency_cm-1": 223, "symmetry": "Bg", "relative_intensity": null, "raman_active": true, "kinetic_energy": "O 55%, Ca 45%"}, {"frequency_cm-1": 225, "symmetry": "Bg", "relative_intensity": null, "raman_active": true, "kinetic_energy": "Ca 56%, O 44%"}, {"frequency_cm-1": 228, "symmetry": "Au (∥ b)", "relative_intensity": 0, "raman_active": false, "kinetic_energy": "O 64%, Ca 17%"}, {"frequency_cm-1": 250, "symmetry": "Au (∥ b)", "relative_intensity": 24, "raman_active": false, "kinetic_energy": "Ru 39%, Ca 23%, O 21%"}, {"frequency_cm-1": 256, "symmetry": "Bg", "relative_intensity": null, "raman_active": true, "kinetic_energy": "Ca 60%, O 40%"}, {"frequency_cm-1": 258, "symmetry": "Ag", "relative_intensity": null, "raman_active": true, "kinetic_energy": "Ca 67%, O 33%"}, {"frequency_cm-1": 264, "symmetry": "Ag", "relative_intensity": null, "raman_active": true, "kinetic_energy": "O 71%, Ca 29%"}, {"frequency_cm-1": 271, "symmetry": "Bu (⊥ b)", "relative_intensity": 2, "raman_active": false, "kinetic_energy": "Ca 38%, Ru 23%, O 23%"}, {"frequency_cm-1": 286, "symmetry": "Au (∥ b)", "relative_intensity": 4, "raman_active": false, "kinetic_energy": "O 73%, Ca 16%"}, {"frequency_cm-1": 297, "symmetry": "Bu (⊥ b)", "relative_intensity": 0, "raman_active": false, "kinetic_energy": "O 62%, Ru 27%"}, {"frequency_cm-1": 307, "symmetry": "Ag", "relative_intensity": null, "raman_active": true, "kinetic_energy": "O 92%"}, {"frequency_cm-1": 307, "symmetry": "Au (∥ b)", "relative_intensity": 5, "raman_active": false, "kinetic_energy": "O 50%, Ca 25%, Ru 17%"}, {"frequency_cm-1": 318, "symmetry": "Bg", "relative_intensity": null, "raman_active": true, "kinetic_energy": "O 80%, Ca 20%"}, {"frequency_cm-1": 323, "symmetry": "Bu (⊥ b)", "relative_intensity": 1, "raman_active": false, "kinetic_energy": "O 58%, Ca 22%, Ru 20%"}, {"frequency_cm-1": 355, "symmetry": "Au (∥ b)", "relative_intensity": 58, "raman_active": false, "kinetic_energy": "O 52%, Ru 41%"}, {"frequency_cm-1": 369, "symmetry": "Ag", "relative_intensity": null, "raman_active": true, "kinetic_energy": "O 91%"}, {"frequency_cm-1": 369, "symmetry": "Bu (⊥ b)", "relative_intensity": 28, "raman_active": false, "kinetic_energy": "O 52%, Ru 32%"}, {"frequency_cm-1": 371, "symmetry": "Au (∥ b)", "relative_intensity": 0, "raman_active": false, "kinetic_energy": "O 80%"}, {"frequency_cm-1": 377, "symmetry": "Bg", "relative_intensity": null, "raman_active": true, "kinetic_energy": "O 94%"}, {"frequency_cm-1": 391, "symmetry": "Bu (⊥ b)", "relative_intensity": 57, "raman_active": false, "kinetic_energy": "O 72%, Ru 21%"}, {"frequency_cm-1": 406, "symmetry": "Bu (⊥ b)", "relative_intensity": 69, "raman_active": false, "kinetic_energy": "O 77%, Ru 17%"}, {"frequency_cm-1": 425, "symmetry": "Ag", "relative_intensity": null, "raman_active": true, "kinetic_energy": "O 100%"}, {"frequency_cm-1": 427, "symmetry": "Bu (⊥ b)", "relative_intensity": 7, "raman_active": false, "kinetic_energy": "O 92%"}, {"frequency_cm-1": 429, "symmetry": "Au (∥ b)", "relative_intensity": 7, "raman_active": false, "kinetic_energy": "O 79%"}, {"frequency_cm-1": 430, "symmetry": "Bg", "relative_intensity": null, "raman_active": true, "kinetic_energy": "O 96%"}, {"frequency_cm-1": 433, "symmetry": "Ag", "relative_intensity": null, "raman_active": true, "kinetic_energy": "O 99%"}, {"frequency_cm-1": 457, "symmetry": "Au (∥ b)", "relative_intensity": 12, "raman_active": false, "kinetic_energy": "O 87%"}, {"frequency_cm-1": 458, "symmetry": "Bg", "relative_intensity": null, "raman_active": true, "kinetic_energy": "O 99%"}, {"frequency_cm-1": 520, "symmetry": "Ag", "relative_intensity": null, "raman_active": true, "kinetic_energy": "O 100%", "motion": "stretches Ru–O"}, {"frequency_cm-1": 529, "symmetry": "Bg", "relative_intensity": null, "raman_active": true, "kinetic_energy": "O 100%", "motion": "stretches Ru–O"}, {"frequency_cm-1": 537, "symmetry": "Ag", "relative_intensity": null, "raman_active": true, "kinetic_energy": "O 100%", "motion": "stretches Ru–O"}, {"frequency_cm-1": 542, "symmetry": "Bu (⊥ b)", "relative_intensity": 18, "raman_active": false, "kinetic_energy": "O 92%", "motion": "stretches Ru–O"}, {"frequency_cm-1": 548, "symmetry": "Au (∥ b)", "relative_intensity": 100, "raman_active": false, "kinetic_energy": "O 92%", "motion": "stretches Ru–O"}, {"frequency_cm-1": 565, "symmetry": "Bu (⊥ b)", "relative_intensity": 88, "raman_active": false, "kinetic_energy": "O 93%", "motion": "stretches Ru–O"}, {"frequency_cm-1": 576, "symmetry": "Au (∥ b)", "relative_intensity": 9, "raman_active": false, "kinetic_energy": "O 90%", "motion": "stretches Ru–O"}, {"frequency_cm-1": 580, "symmetry": "Bu (⊥ b)", "relative_intensity": 72, "raman_active": false, "kinetic_energy": "O 92%", "motion": "stretches Ru–O"}, {"frequency_cm-1": 582, "symmetry": "Au (∥ b)", "relative_intensity": 0, "raman_active": false, "kinetic_energy": "O 86%", "motion": "stretches Ru–O"}, {"frequency_cm-1": 671, "symmetry": "Bg", "relative_intensity": null, "raman_active": true, "kinetic_energy": "O 98%", "motion": "stretches Ru–O"}, {"frequency_cm-1": 710, "symmetry": "Bg", "relative_intensity": null, "raman_active": true, "kinetic_energy": "O 100%", "motion": "stretches Ru–O"}, {"frequency_cm-1": 731, "symmetry": "Ag", "relative_intensity": null, "raman_active": true, "kinetic_energy": "O 100%", "motion": "stretches Ru–O"}]}, "ground_state": {"method": "r²SCAN", "program": "dft", "energy_above_hull_meV_per_atom": 0, "magnetic_order": "antiferromagnetic"}, "notes_on_the_results": {"notes": ["The second strongest line, at 565 cm⁻¹, is 88% as strong as the strongest, so a small error could make them change places.", "The Born charges, as means over directions and each element's atoms, are 2.45 for Ca, 4.41 for In, 6.06 for Ru and −2.56 for O. A line's dipole needn't follow from the mean Born charges, since their principal values run from −4.46 to −1.53 for O.", "The remaining notes are on the crystal's structure and ground state.", "Without a U, the gap in r²SCAN of a compound with moments on an open d shell can be several times too narrow.", "The ground state leaves out spin–orbit coupling, which is strong on Ru, and can change or remove the moments, and with them the order and any gap."]}, "run_times": {"this_property": ["r²SCAN finite-difference Γ-point phonons with their ground state (40 atoms, 48 k-points, spin-polarised): 57 min on 16 vCPUs (Intel Xeon).", "r²SCAN single point with Berry-phase polarisation, 61 runs (40 atoms, 5×5×5 k-mesh, spin-polarised): 78 s to 5.9 min each on 16 vCPUs, summing to 3.5 h.", "HSE06 single point (40 atoms, 16 k-points, spin-polarised): 2.8 min on 16 vCPUs (Intel Xeon).", "HSE06 DFPT permittivity and Born charges with their ground state (40 atoms, 16 k-points, further k-points of its own for the field's response, spin-polarised): 50 min on 32 vCPUs (Intel Xeon).", "Together these used 99 vCPU-hours."]}}